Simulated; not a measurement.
{"material": "amorphous Sn₆₉In₁₉Ga₁₂ oxide", "nominal_atomic_percent": {"Ga": 4.22, "In": 6.68, "O": 64.85, "Sn": 24.25}, "how_its_cells_were_made": "The learned potential PET-MAD-S 1.6 cooled 6 melts of about 100 atoms (starting temperature 3300 to 3800 K) at 73 to 240 K/ps, with its pressure corrected to DFT's, to 45% of their starting temperature, and then to 300 K in a few ps. VASP, in r²SCAN+rVV10 without spin, then relaxed each glass's atoms and volume at 0 K. Springs kept the hot anions from pairing. So fast a quench leaves more disorder than a real glass has, and the composition may really crystallise or unmix.", "cell": "Number 4 of 6. One cell's values scatter about the glass's.", "atoms_in_the_cell": {"Ga": 5, "In": 7, "O": 66, "Sn": 24}, "structure": {"method": "A learned potential's quench, last relaxed in r²SCAN+rVV10 by our DFT code.", "cubic_cell_side_angstrom": 10.831, "positions_angstrom": {"Ga": [[9.5, 6.01, 0.83], [4.58, 4.6, 4.86], [1.9, 5.46, 5.61], [3.33, 10.73, 10.45], [5.85, 8.69, 6.84]], "In": [[0.83, 8.62, 9.99], [8.1, 7.07, 9.07], [5.72, 1.92, 10.19], [6.77, 7.56, 2.66], [0.14, 8.32, 6.82], [4.84, 5.3, 0.2], [4.12, 2.38, 2.29]], "O": [[10.38, 4.73, 8.13], [1.72, 7.64, 0.86], [2.41, 4.97, 7.3], [5.97, 0.36, 1.07], [0.71, 1.07, 1.38], [6.43, 2.32, 6.59], [9.93, 8.81, 5.07], [9.03, 4.61, 2.1], [3.83, 1.01, 7.13], [2.89, 10.06, 1.31], [4.72, 8.27, 0.09], [0.87, 4.05, 5.03], [0.33, 5.31, 0.03], [2.0, 0.79, 9.46], [4.56, 3.24, 8.68], [9.02, 8.59, 7.97], [7.21, 7.83, 5.85], [10.19, 2.69, 10.74], [4.3, 7.57, 7.03], [6.99, 5.75, 3.81], [3.67, 6.07, 1.8], [3.45, 3.23, 5.52], [8.8, 0.17, 1.83], [9.24, 0.13, 6.6], [7.15, 3.22, 9.29], [5.79, 5.05, 6.15], [3.0, 6.01, 9.9], [0.97, 7.25, 8.42], [7.72, 2.42, 2.23], [5.34, 1.08, 3.8], [8.0, 0.85, 4.57], [8.61, 3.76, 5.28], [2.86, 9.2, 9.19], [9.1, 7.36, 2.3], [8.45, 5.34, 10.27], [7.39, 8.62, 0.74], [5.2, 3.84, 3.34], [7.39, 9.42, 3.5], [7.65, 0.15, 9.64], [5.55, 3.43, 0.85], [6.72, 10.37, 6.66], [2.07, 9.3, 6.26], [1.85, 3.42, 9.24], [4.92, 0.09, 9.5], [0.6, 0.32, 4.46], [3.44, 6.08, 4.76], [0.04, 9.21, 2.38], [2.27, 8.68, 3.47], [10.24, 10.16, 10.44], [9.75, 7.61, 10.61], [6.51, 5.96, 1.28], [6.2, 8.4, 8.74], [0.37, 10.0, 8.11], [10.54, 2.63, 3.35], [0.57, 5.84, 2.9], [5.56, 5.9, 9.16], [1.14, 7.1, 5.34], [3.56, 1.68, 0.39], [9.27, 2.05, 8.08], [1.42, 1.78, 6.78], [4.83, 8.15, 3.24], [2.68, 1.41, 3.4], [2.24, 3.67, 1.43], [9.56, 6.17, 4.85], [7.83, 5.45, 7.63], [4.7, 9.62, 5.54]], "Sn": [[1.22, 5.36, 8.94], [5.31, 0.76, 5.79], [6.26, 9.73, 10.39], [10.03, 4.47, 3.91], [1.61, 2.3, 0.03], [9.15, 3.7, 9.26], [1.81, 5.62, 1.31], [10.71, 7.61, 3.68], [1.52, 10.58, 2.78], [9.3, 9.15, 1.11], [8.2, 9.71, 5.35], [4.15, 7.52, 9.04], [6.1, 4.31, 7.97], [7.71, 5.82, 5.66], [9.68, 1.94, 1.7], [6.93, 4.3, 2.31], [3.36, 8.18, 5.12], [7.01, 0.5, 2.79], [9.3, 10.61, 8.61], [2.95, 2.97, 7.52], [1.39, 2.11, 4.76], [8.38, 1.97, 6.23], [3.5, 8.16, 1.78], [2.15, 10.75, 7.59]]}}, "density": {"method": "The volume that VASP's r²SCAN+rVV10 gave after the learned potential's quench.", "known_error": "It was 4% from the measured density (root mean square) in 45 oxide glasses and dense films.", "g_per_cm3": 6.61}, "thermal_conductivity": {"method": "Calculated by the harmonic theory of Allen and Feldman, in r²SCAN+rVV10 without spin, by our plane-wave PAW DFT code. That relaxed the cell's atoms again at its volume, to 0.003 eV/Å, and found its force constants by perturbation theory, at 500 eV and Γ. They were interpolated to 4×4×4 wavevectors, with the long-ranged forces of the Born charges. A mode's diffusivity sums its couplings to the others by the heat flux, and we gave that sum's delta function a Gaussian's standard deviation of 1.1 meV, which is four spacings of the lower half of the modes. The modes have Bose–Einstein statistics, and the structure is frozen at every temperature. Anharmonicity, the long free paths of sound waves, any electrons' heat and a film's interfaces are left out.", "known_error": "It usually reads low, and it failed its check on films. For about 55 bulk oxide glasses at room temperature, it gave a median 0.8 of the measured value, and 0.65 to 1.1 for eight in ten. About a quarter of those were measured as diffusivities, which we multiplied by our own heat capacities. For 19 oxide and nitride films the median was 0.8 too, but that range was 0.5 to 1.6, and it predicted the changes between one laboratory's films no better than assuming none. In–Zn and In–Ga–Zn oxides read 0.45 to 0.75, and no oxide of Hf or Zr could be checked. Other temperatures are nearly unchecked, and the cold values can be much lower still, as Si₃N₄'s was at 100 K.", "at_300_k_w_per_m_k": 0.824, "along_x_y_and_z_at_300_k_w_per_m_k": [0.78, 0.893, 0.799], "by_temperature_w_per_m_k": {"100 K": 0.438, "150 K": 0.589, "200 K": 0.695, "250 K": 0.771, "300 K": 0.824, "400 K": 0.89, "500 K": 0.926, "600 K": 0.948}}, "dielectric_response": {"method": "Perturbation theory in r²SCAN+rVV10 by our DFT code, on a shifted 2×2×2 mesh, with the ions' part from the harmonic modes at Γ. One soft mode can dominate that part in a cell.", "known_error": "These weren't themselves checked against measurements. In 356 oxide cells both constants were a median 2% above those of a method in VASP, whose static constant erred by about 25% against measured oxides. That one was 1.6 to 1.8 times too high for five of nine films with much La or Zr, and only 0.4 to 0.6 of the four highest measured constants, those of Nb₂O₅, SrTa₂O₆, LaLuO₃ and a bismuth borate.", "electronic_dielectric_constant": 4.32, "static_dielectric_constant": 16.1, "mean_born_charges_e": {"Ga": 3.03, "In": 3.42, "O": -2.09, "Sn": 4.12}}, "notes_on_the_results": {"remarks": ["1 of the 6 melts showed Bragg peaks at first, and ended amorphous only when cooled again, faster."]}, "run_times": ["r²SCAN+rVV10 relaxation, perturbation theory with a field and Allen–Feldman sums in our DFT code (102 atoms): 733 s on 16 vCPUs (AMD EPYC)."]}